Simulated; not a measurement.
{"formula": "TbCuPb", "space_group": "P6_3mc", "property": "orbital make-up of the electronic states", "method": {"name": "r²SCAN, with Löwdin's projections of the states", "program": "our DFT code", "known_error": "In our tests on 61 crystals, our DFT code and VASP agreed within 0.05 eV on a centre and 1 point on a share nine times in ten, but another choice of orbitals often changes a share by 10 to 60% of itself, and typically moves a centre by 0.1 eV, or by 0.3 for an early metal's d and 0.7 for a metal's p."}, "notes": ["Our DFT code projects the states on free atoms' orbitals, made orthogonal by Löwdin's method, and our own script averages over energy, so counts and shares are approximate.", "A shell's centre is the mean energy of the middle 80% of its filled states, over all its element's atoms, and its marks are the means around their 10% and 90% points. Its count includes its share of the bonds, so a formally empty shell has one too.", "Energies are from the Fermi level, and states are counted down to −12 eV, or −17 for Tb 5d, Pb 6s and Pb 6p. A shell may have gaps between its marks, so its centre is a mean and needn't be a level. Weight in a distant band can pull a mark far out, and the centre too.", "Densities of states are of both spins, and are converged to about 5%, except beside narrow peaks and in dips. Those at the Fermi level are averaged over about 0.1 eV, so beside a steep edge they take in its tail.", "The rest of the states lies in shells that aren't named, such as most elements' outer s, or in no orbital, as between the atoms. Most metals' empty p shells aren't projected on, so their neighbours' counts and shares take in part of that weight.", "The d shell of Tb is wide enough to take in part of the neighbours' states, so its weight in the filled states and at the Fermi level can be too high.", "These states are calculated without spin–orbit coupling, which would split Pb 6p.", "The remaining notes are on the crystal's structure and ground state.", "A real form can lie above another if it is made at high pressure or temperature. DFT can also misrank two forms, as r²SCAN puts rutile above anatase, and hcp Co above bcc.", "Tb is calculated as trivalent, with its 4f electrons held in the core, so their moment and levels are left out. Its PAW file is pslibrary's, regenerated with an added f projector that was set by agreement with VASP.", "The ground state's values with spin–orbit coupling are our DFT code's without it, plus the changes that VASP finds in r²SCAN, since our DFT code can't add it with our PAW files that hold 4f electrons in the core."], "values": {"filled_shells": {"Tb 5d": {"electrons_per_atom": 2.2, "centre_eV": -2.54, "lower_mark_eV": -7.2, "upper_mark_eV": -0.8}, "Cu 3d": {"electrons_per_atom": 9.7, "centre_eV": -3.4, "lower_mark_eV": -3.9, "upper_mark_eV": -2.7}, "Pb 6s": {"electrons_per_atom": 1.5, "centre_eV": -9.47, "lower_mark_eV": -10.1, "upper_mark_eV": -6.3}, "Pb 6p": {"electrons_per_atom": 3.2, "centre_eV": -2.68, "lower_mark_eV": -4.8, "upper_mark_eV": -1.1}}, "states_at_the_fermi_level_per_eV_per_atom": 0.12, "mean_states_per_eV_per_atom_in_ranges_from_the_fermi_level": {"−1.5 to 0 eV": 0.46, "−0.3 to 0 eV": 0.067, "0 to 0.3 eV": 0.23, "0 to 1.5 eV": 0.45}, "shares_at_the_fermi_level_percent": {"Tb 5d": 62, "Pb 6p": 20, "Cu 3d": 9, "Pb 6s": 1, "the rest": 8}, "states_at_the_fermi_level_per_eV_per_atom_of_its_element": {"Tb 5d": 0.23, "Cu 3d": 0.033, "Pb 6s": 0.003, "Pb 6p": 0.072}}, "structure": {"cell": {"a": 4.58, "c": 7.401}, "sites": [["Tb", "2a", 0, 0, 0], ["Cu", "2b", "1/3", "2/3", 0.1707], ["Pb", "2b", "1/3", "2/3", 0.7696]], "relaxed_in": "r²SCAN", "starting_structure": "a calculated one from the Materials Project"}, "ground_state": {"method": "r²SCAN", "program": "our DFT code", "energy_above_hull_meV_per_atom": 27, "magnetic_order_without_4f_moments": "none"}, "notes_on_the_results": {"notes": ["Within 1.5 eV of the Fermi level the density of states, per eV and atom and averaged over about 0.1 eV, is highest (1.26) at −1.40 eV. It stays above half of that from −1.73 to −1.07 eV, which reaches beyond those 1.5 eV. Within 1.5 eV of the Fermi level it is lowest (0.055) at −0.20 eV.", "The remaining notes are on the crystal's structure and ground state.", "The crystal lies 27 meV per atom above another structure of this formula, one built by analogy with a form of TbAuPb, in space group F-43m."]}, "run_times": {"this_property": ["Our DFT code, r²SCAN single point with density of states (6 atoms, 405 k-points, 2,601-point k-mesh for the density of states): 67 s on 4 vCPUs (AMD EPYC)."]}}